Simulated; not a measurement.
{"formula": "KAuZrS3", "space_group": "P2_1/m", "property": "orbital make-up of the electronic states", "method": {"name": "r²SCAN, with Löwdin's projections of the states", "program": "our DFT code", "known_error": "In our tests on 61 crystals, our DFT code and VASP agreed within 0.05 eV on a centre and 1 point on a share nine times in ten, but another choice of orbitals often changes a share by 10 to 60% of itself, and typically moves a centre by 0.1 eV, or by 0.3 for an early metal's d and 0.7 for a metal's p."}, "notes": ["Our DFT code projects the states on free atoms' orbitals, made orthogonal by Löwdin's method, and our own script averages over energy, so counts and shares are approximate.", "A shell's centre is the mean energy of the middle 80% of its filled states, over all its element's atoms, and its marks are the means around their 10% and 90% points. Its count includes its share of the bonds, so a formally empty shell has one too.", "Energies are from the valence-band top, and states are counted down to −12 eV, or −17 for K 3p, Zr 4d and S 3p. A shell may have gaps between its marks, so its centre is a mean and needn't be a level. Weight in a distant band can pull a mark far out, and the centre too.", "The shares of the highest filled and the lowest empty state are means over any states that are degenerate with them. Those within 0.3 eV can differ, since a flatter band nearby can outweigh that state.", "The rest of the states lies in shells that aren't named, such as most elements' outer s, or in no orbital, as between the atoms. Most metals' empty p shells aren't projected on, so their neighbours' counts and shares take in part of that weight.", "These states are calculated without spin–orbit coupling, which would split Au 5d."], "caution": "The crystal's structure or ground state is in some doubt; see the notes after the results.", "structure": {"cell": {"a": 8.468, "b": 3.735, "c": 9.56, "beta": 108.76}, "sites": [["K", "2e", 0.2127, 0.25, 0.2335], ["Au", "2e", 0.116, 0.25, 0.541], ["Zr", "2e", 0.6793, 0.25, 0.1562], ["S", "2e", 0.1235, 0.25, 0.8607], ["S", "2e", 0.5455, 0.25, 0.8689], ["S", "2e", 0.6917, 0.25, 0.4271]], "relaxed_in": "r²SCAN", "starting_structure": "a calculated one from the Alexandria database"}, "values": {"filled_shells": {"K 3p": {"electrons_per_atom": 6.0, "centre_eV": -14.3, "lower_mark_eV": -14.5, "upper_mark_eV": -14.0}, "Au 5d": {"electrons_per_atom": 9.5, "centre_eV": -4.52, "lower_mark_eV": -6.3, "upper_mark_eV": -2.5}, "Zr 4d": {"electrons_per_atom": 2.6, "centre_eV": null, "lower_mark_eV": null, "upper_mark_eV": -2.0}, "S 3p": {"electrons_per_atom": 4.8, "centre_eV": -3.22, "lower_mark_eV": -5.3, "upper_mark_eV": -1.6}}, "shares_within_0.3_eV_of_the_valence_band_top_percent": {"S 3p": 51, "Zr 4d": 13, "Au 5d": 6, "the rest": 30}, "shares_within_0.3_eV_of_the_conduction_band_bottom_percent": {"S 3p": 36, "Zr 4d": 28, "Au 5d": 24, "the rest": 11}, "shares_of_the_highest_filled_state_percent": {"S 3p": 52, "Zr 4d": 10, "Au 5d": 3, "the rest": 35}, "shares_of_the_lowest_empty_state_percent": {"S 3p": 42, "Au 5d": 35, "Zr 4d": 22, "the rest": 1}}, "ground_state": {"method": "r²SCAN", "program": "our DFT code", "energy_above_hull_meV_per_atom": 21, "magnetic_order": "none"}, "notes_on_the_results": {"notes": ["Part of Zr 4d lies far down, among the s bands, which pull its lower mark down to −10.8 eV, and can pull its centre too, which comes out at −4.24 eV, so neither is given as a value.", "The highest energy at which K 3p holds most of the states is −14.14 eV, with no empty range between that and the next filled states.", "The remaining notes are on the crystal's structure and ground state.", "In r²SCAN, a gap as narrow as this crystal's is often half the real one, or less."]}, "run_times": {"this_property": ["Our DFT code, r²SCAN single point with density of states (12 atoms, 128 k-points, 630-point k-mesh for the density of states): 33 s on 16 vCPUs (Intel Xeon)."]}}